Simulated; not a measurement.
{"formula": "Lu2MgCrO6", "space_group": "P-1", "property": "effective masses", "method": {"name": "r²SCAN+U without spin–orbit coupling or phonons, as the bare bands' conductivity masses, averaged over each edge's carriers at 300 K", "program": "The DFT code and BoltzTraP2 26.3.1"}, "notes": ["A carrier's mass is the harmonic mean over directions.", "The distance to the next band is the least at one k-point, among the states within 0.1 eV of the edge.", "r²SCAN puts lutetium's filled 4f level too high, so it may form the valence top here or mix into it, where a real crystal's doesn't.", "The moments are held in their order, which a real crystal may have lost at 300 K. Another order, even of nearly the same energy, can halve or double a heavy mass.", "Values are capped at 50 mₑ. A heavier mass is only rough, and the interpolation's noise can make it far too light.", "These masses can depend strongly on the U, and with the same U two codes differed by a quarter in one of our tests. Real carriers in such a crystal may hop as small polarons, which are left out.", "The remaining notes are on the crystal's structure and ground state.", "r²SCAN+U can choose the wrong magnetic order, or give one to a crystal that really has none.", "With a U, an order of the d orbitals can distort a crystal far more than it really does."], "caution": "Some of these results are doubtful; see the notes after them.", "structure": {"cell": {"a": 5.295, "b": 5.295, "c": 5.344, "alpha": 91.21, "beta": 119.16, "gamma": 118.74}, "sites": [["Lu", "2i", 0.4981, 0.7163, 0.2482], ["Mg", "1a", 0, 0, 0], ["Cr", "1g", 0, 0.5, 0.5], ["O", "2i", 0.1349, 0.3251, 0.8171], ["O", "2i", 0.1424, 0.3271, 0.3287], ["O", "2i", 0.4672, 0.856, 0.7373]], "relaxed_in": "r²SCAN+U (U = 1 eV on Cr)", "starting_structure": "a calculated one from the Alexandria database"}, "values": {"electron_mass_mₑ": 5.1, "electron_masses_by_direction_mₑ": {"at 6° from a": 2.0, "at 6° from the normal to the ac plane": 14, "at 19° from the normal to the ab plane": "over 50"}, "electron_density_of_states_mass_mₑ": 8.0, "effective_density_of_conduction_states_at_300_K_per_cm3": 5.6e+20, "distance_to_the_next_conduction_band_of_its_spin_eV": 1.53, "hole_mass_mₑ": 5.7, "hole_masses_by_direction_mₑ": {"at 23° from [110]": 3.7, "at 22° from [101]": 4.3, "at 5° from [011]": 38}, "hole_density_of_states_mass_mₑ": 8.9, "effective_density_of_valence_states_at_300_K_per_cm3": 6.7e+20, "distance_to_the_next_valence_band_of_its_spin_eV": 0.09}, "ground_state": {"method": "r²SCAN+U", "program": "dft", "energy_above_hull_meV_per_atom": 89, "magnetic_order": "antiferromagnetic", "kind_of_order_is_decided_in_this_method": false}, "notes_on_the_results": {"notes": ["Electrons: 2.01 mₑ at 6° from a, 14.1 at 6° from the normal to the ac plane and 50 at 19° from the normal to the ab plane, with a harmonic mean of 5.10. Their density-of-states mass, with all bands and valleys, is 7.95 mₑ. At the edge's own wavevector, the next band of its spin lies 1.57 eV higher. Among the states within 0.1 eV of the edge, that vertical distance falls to about 1.53 eV.", "The gap of these bands, 0.92 eV, is well under HSE06's, 2.61, but HSE06 can overstate the gaps of such compounds, so either may be the nearer.", "The magnetic cell is twice as large as the crystal's primitive cell. That folds the bands, so the next band can be the same one, brought from another wavevector.", "The remaining notes are on the crystal's structure and ground state.", "The crystal's relaxation began in space group C2/m with 10 atoms in the primitive cell, and didn't keep that symmetry.", "The magnetic order is undecided, since the lowest states are too close to rank with confidence.", "The gap depends on the order: in r²SCAN+U and on the same k-points, another state, with a net moment of 2.0 μB per formula unit, has a gap that is 0.34 eV narrower.", "In our tests on oxides of tetravalent or pentavalent Cr, so narrow a gap in r²SCAN with a U was typically a quarter of HSE06's. So it may be several times too narrow, though the only one that we could set against measurement was too wide."], "on_the_method": {"known_error": "We have no test on magnets or on bands as narrow as its electrons' and holes', whose masses depend strongly on the functional and the U, and whose real carriers often hop as small polarons."}}, "run_times": {"this_property": ["r²SCAN+U single point with band energies, 5 runs (20 atoms, 192 k-points, spin-polarised): from 24 s (bands at 2 k-points) to 2.1 min (bands at 320 k-points) on 16 vCPUs (Intel Xeon), summing to 6.5 min.", "BoltzTraP2, band interpolation and Boltzmann transport (20 atoms, 6 bands, 404 irreducible k-points): 4 s on 4 vCPUs (Intel Xeon).", "Together these used 1.7 vCPU-hours."]}}